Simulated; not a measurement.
{"formula": "Sr3Ca2Mg", "space_group": "Cmmm", "property": "plasma frequency and Fermi velocity", "method": {"name": "r²SCAN", "program": "The DFT code and BoltzTraP2 26.3.1", "known_error": "In our tests on 28 metals, its plasma frequencies missed the measured ones by 13% in the median and were mostly too high, most of all in the magnets Fe and FeSn, at 1.7 and 2.6 times the measured."}, "notes": ["BoltzTraP2 interpolated the bands from 9152 irreducible k-points. The sums over the Fermi surface are at 300 K, without spin–orbit coupling. The plasma frequency is Drude's, unscreened. All electrons are taken to have one mean free path λ, which isn't calculated. Correlations that make electrons heavier are left out."], "values": {"plasma_frequency_eV": 2.47, "rms_fermi_velocity_1e5_m_per_s": 2.92, "resistivity_times_mean_free_path_1e-16_ohm_m2": 26.1, "lowest_plasma_frequency_eV": 2.19, "highest_plasma_frequency_eV": 2.62, "resistivity_times_mean_free_path_along_best_axis_1e-16_ohm_m2": 23.5, "resistivity_times_mean_free_path_along_worst_axis_1e-16_ohm_m2": 32.8}, "structure": {"cell": {"a": 6.056, "b": 18.236, "c": 9.867}, "sites": [["Sr", "4k", 0, 0, 0.265], ["Sr", "8n", 0, 0.326, 0.2845], ["Ca", "2b", 0.5, 0, 0], ["Ca", "2c", 0.5, 0, 0.5], ["Ca", "4i", 0, 0.1672, 0], ["Mg", "4j", 0, 0.1535, 0.5]], "relaxed_in": "r²SCAN", "starting_structure": "a calculated one from the Alexandria database"}, "ground_state": {"method": "r²SCAN", "program": "dft", "energy_above_hull_meV_per_atom": 60, "magnetic_order": "none"}, "notes_on_the_results": {"notes": ["The plasma frequency is 2.62 eV along c, 2.57 along a and 2.19 along b, with a root mean square of 2.47. On their own k-mesh, these sums have 1.25 states per eV and atom at the Fermi level.", "The resistivity times λ is 23.5 × 10⁻¹⁶ Ω m² along c, 24.0 along a and 32.8 along b, with a harmonic mean of 26.1."]}, "run_times": {"this_property": ["r²SCAN single point with band energies, 18 runs (12 atoms, 96 k-points): from 12 s (bands at 34 k-points) to 1.8 min (bands at 1,830 k-points) on 16 vCPUs (AMD EPYC), summing to 17 min.", "BoltzTraP2, band interpolation and Boltzmann transport, 5 runs (12 atoms): from 2 s (11 bands, 34 irreducible k-points) to 9 s (12 bands, 1,134 irreducible k-points) on 4 vCPUs (AMD EPYC), summing to 19 s.", "BoltzTraP2, band interpolation and Boltzmann transport, 2 runs (12 atoms, 12 bands): 41 s (3,210 irreducible k-points) and 5.0 min (9,152 irreducible k-points) on 32 vCPUs (AMD EPYC).", "Together these used 7.6 vCPU-hours."]}}